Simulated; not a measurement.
{"formula": "CsH5P2O6", "space_group": "C2/c", "property": "electric field gradients and quadrupole couplings", "method": {"name": "r²SCAN", "program": "dft", "known_error": "In our tests on 74 crystals, 83 quadrupole couplings of various elements lay typically 10% from the measured ones, and within 25% four times in five, though small ones can be far off."}, "notes": ["The gradients are for atoms at rest. Vzz is the tensor's principal value of largest size. A coupling is the size of eQVzz/h, for the isotope's tabulated quadrupole moment Q (Stone, IAEA, INDC(NDS)-0833, 2021). A site's number counts its element's sites in the structure's order.", "Our tests had no ²H. Where water or a CH₃, NH₃ or NH₄ group turns, a measured coupling is an average, and can be far smaller.", "The remaining notes are on the crystal's structure and ground state.", "The gap in r²SCAN is typically 20 to 30% too narrow, by our tests."], "structure": {"cell": {"a": 10.235, "b": 12.148, "c": 6.894, "beta": 119.06}, "sites": [["Cs", "4e", 0, 0.182, 0.25], ["H", "4e", 0, 0.9011, 0.25], ["H", "8f", 0.1396, 0.3449, 0.8696], ["H", "8f", 0.1879, 0.4325, 0.404], ["P", "8f", 0.2329, 0.4049, 0.0609], ["O", "8f", 0.1129, 0.0984, 0.9245], ["O", "8f", 0.1712, 0.4742, 0.518], ["O", "8f", 0.225, 0.3587, 0.2572]], "relaxed_in": "r²SCAN", "starting_structure": "a calculated one from the Materials Cloud three-dimensional crystals database, as copied in the data set Massive Atomic Diversity"}, "values": {"sites": {"Cs": {"Vzz_1e21_V_per_m2": -5.12, "asymmetry": 0.5, "isotope": "133Cs", "quadrupole_coupling_size_MHz": 0.425, "highest_NQR_line_MHz": 0.089}, "H1": {"Vzz_1e21_V_per_m2": 0.55, "asymmetry": 0.39, "isotope": "2H", "quadrupole_coupling_size_MHz": 0.038, "highest_NQR_line_MHz": 0.032}, "H2": {"Vzz_1e21_V_per_m2": 1.72, "asymmetry": 0.01, "isotope": "2H", "quadrupole_coupling_size_MHz": 0.119, "highest_NQR_line_MHz": 0.089}, "H3": {"Vzz_1e21_V_per_m2": 2.23, "asymmetry": 0.13, "isotope": "2H", "quadrupole_coupling_size_MHz": 0.154, "highest_NQR_line_MHz": 0.121}, "P": {"Vzz_1e21_V_per_m2": 3.24, "asymmetry": 0.72}, "O1": {"Vzz_1e21_V_per_m2": 8.94, "asymmetry": 0.48, "Vzz_axis": "at 41° to the line to its nearest atom, an H", "isotope": "17O", "quadrupole_coupling_size_MHz": 5.53, "highest_NQR_line_MHz": 1.59}, "O2": {"Vzz_1e21_V_per_m2": 10.7, "asymmetry": 0.75, "Vzz_axis": "at 35° to the line to its nearest atom, an H", "isotope": "17O", "quadrupole_coupling_size_MHz": 6.65, "highest_NQR_line_MHz": 1.83}, "O3": {"Vzz_1e21_V_per_m2": 7.73, "asymmetry": 0.18, "Vzz_axis": "towards a neighbouring P", "isotope": "17O", "quadrupole_coupling_size_MHz": 4.78, "highest_NQR_line_MHz": 1.43}}}, "ground_state": {"method": "r²SCAN", "program": "dft", "energy_above_hull_meV_per_atom": 19, "magnetic_order": "none"}, "notes_on_the_results": {"notes": ["By Löwdin's projections, O1's p orbital along the axis of Vzz holds 1.51 electrons, and the two across it 1.78 each on average; O2's p orbital along the axis of Vzz holds 1.47 electrons, and the two across it 1.80 each on average; O3's p orbital along the axis of Vzz holds 1.54 electrons, and the two across it 1.76 each on average. These counts move charge from anions to cations, so they compare only between sites with like neighbours, and to about 0.03 electron. In our tests such counts followed large changes of a gradient, but not always those of about 10%."]}, "run_times": {"this_property": ["r²SCAN single point with electric field gradients (28 atoms, 96 k-points): 8 s on 16 vCPUs (AMD EPYC).", "r²SCAN single point (28 atoms, 96 k-points): 11 s on 16 vCPUs (AMD EPYC).", "Together these used 5.1 vCPU-minutes."]}}